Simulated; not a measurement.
{"formula": "SrEuBr4", "space_group": "P2/m", "property": "effective masses", "method": {"name": "r²SCAN+rVV10 without spin–orbit coupling or phonons, as the bare bands' conductivity masses, averaged over each edge's carriers at 300 K", "program": "The DFT code and BoltzTraP2 26.3.1", "known_error": "We have no test on magnets or on bands as narrow as its holes', whose masses depend strongly on the functional, and whose real carriers often hop as small polarons."}, "notes": ["The layers lie in the bc plane.", "A carrier's mass is the harmonic mean over directions.", "The distance to the next band is the least at one k-point, among the states within 0.1 eV of the edge.", "A density-of-states mass is that of one band with both spins which would hold as many carriers.", "Spin–orbit coupling on its heavy atoms can change the masses markedly.", "The moments are held in their order, which a real crystal may have lost at 300 K. Another order, even of nearly the same energy, can halve or double a heavy mass.", "Values are capped at 50 mₑ. A heavier mass is only rough, and the interpolation's noise can make it far too light.", "r²SCAN+rVV10 puts europium's filled 4f states too high, so the holes here may be theirs where a real crystal's aren't.", "Coordinates of k are in the reciprocal axes of the conventional cell.", "The remaining notes are on the crystal's structure and ground state.", "r²SCAN can make the volume of a compound of divalent Eu 5% too small.", "r²SCAN puts europium's filled 4f states too high, so the real gap may be much wider than r²SCAN's.", "r²SCAN+rVV10 can choose the wrong magnetic order, or give one to a crystal that really has none."], "caution": "Some of these results are doubtful; see the notes after them.", "values": {"electron_mass_mₑ": 0.56, "electron_masses_by_direction_mₑ": {"along b": 0.4, "at 5° from the normal to the bc plane": 0.62, "at 5° from c": 0.83}, "electron_mass_within_layers_mₑ": 0.54, "electron_density_of_states_mass_mₑ": 0.36, "effective_density_of_conduction_states_at_300_K_per_cm3": 5.4e+18, "conduction_bottom_at": "Γ", "distance_to_the_next_conduction_band_of_its_spin_eV": 0.06, "distance_to_the_conduction_bottom_of_the_other_spin_eV": 0.28, "hole_mass_mₑ": "over 50", "hole_masses_by_direction_mₑ": {"along b": 21, "at 18° from [101]": "over 50", "at 4° from [10−1]": "over 50"}, "hole_mass_within_layers_mₑ": 38, "hole_density_of_states_mass_mₑ": 21, "effective_density_of_valence_states_at_300_K_per_cm3": 2.5e+21, "valence_top_at": "zone-boundary point k = (0.5, 0, −0.5)", "distance_to_the_next_valence_band_of_its_spin_eV": 0.0, "distance_to_the_valence_top_of_the_other_spin_eV": "over 3"}, "structure": {"cell": {"a": 6.329, "b": 4.603, "c": 7.979, "beta": 114.86}, "sites": [["Sr", "1a", 0, 0, 0], ["Eu", "1f", 0, 0.5, 0.5], ["Br", "2m", 0.2597, 0, 0.751], ["Br", "2n", 0.2592, 0.5, 0.2554]], "relaxed_in": "r²SCAN+rVV10", "starting_structure": "a calculated one from the Alexandria database"}, "ground_state": {"method": "r²SCAN+rVV10", "program": "dft", "energy_above_hull_meV_per_atom": 57, "magnetic_order": "ferromagnetic", "kind_of_order_is_decided_in_this_method": false}, "notes_on_the_results": {"notes": ["The valence band comes within 0.02 eV of its top at Γ too.", "Holes, whose edge lies at the zone-boundary point k = (0.5, 0, −0.5): 20.7 mₑ along b, 130 at 18° from [101] and 260 at 4° from [10−1], with a harmonic mean of 50. Within the layers the mass runs from 20.7 mₑ along b to 220 along c, with a harmonic mean of 37.8, or 29.2 with the heavier counted as 50. Their band comes within 0.02 eV of that edge at Γ, where the gap counts as direct. Their density-of-states mass, that of one band with both spins which would hold as many carriers as all their valleys do, is 21.5 mₑ. At the edge's own wavevector, the next band of its spin lies 0.02 eV lower. Among the states within 0.1 eV of the edge, that vertical distance falls to zero. The other spin's edge lies about 3.34 eV lower.", "The gap of these bands, 1.36 eV, is well under HSE06's, 3.44, so their edges may be other states than the real ones, or have other shapes.", "The remaining notes are on the crystal's structure and ground state.", "The magnetic order is undecided, since the lowest states are too close to rank with confidence.", "The gap depends on the order: in r²SCAN+rVV10 and on the same k-points, another state, with opposed spins and no net moment, has a gap that is 0.11 eV wider."]}, "run_times": {"this_property": ["r²SCAN+rVV10 single point with band energies, 5 runs (6 atoms, 192 k-points, spin-polarised): from 12 s (bands at 262 k-points) to 24 s (bands at 272 k-points) on 16 vCPUs (Intel Xeon), summing to 90 s.", "BoltzTraP2, band interpolation and Boltzmann transport (6 atoms, 11 bands, 586 irreducible k-points): 8 s on 4 vCPUs (AMD EPYC).", "Together these used 25 vCPU-minutes."]}}